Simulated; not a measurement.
{"formula": "Ti2NiZn", "space_group": "P4/mmm", "property": "Bader charges", "method": {"name": "r²SCAN, with Bader's analysis of the density", "program": "our DFT code", "known_error": "In our tests on over 100 crystals, our DFT code's and VASP's mean charges of an element differed by 0.01 e in the median, and by about 0.3 e at most, in perchlorates, where our DFT code's match a calculation with all the electrons."}, "notes": ["A Bader charge is not an oxidation state: in a salt it's usually smaller, and in an alloy it also counts how the atoms share the space.", "Our own script averages the atoms' charges, and gives any maximum of the density on a bond between two like atoms of a non-metal or metalloid to those atoms.", "Electrons between the atoms, as in an electride, count as an atom's unless the density has a maximum there.", "The remaining notes are on the crystal's structure and ground state.", "r²SCAN can give a metal moments that are too large, or that the real one lacks, and can choose the wrong order."], "structure": {"cell": {"a": 3.059, "c": 6.183}, "sites": [["Ti", "2g", 0, 0, 0.2337], ["Ni", "1c", 0.5, 0.5, 0], ["Zn", "1d", 0.5, 0.5, 0.5]], "relaxed_in": "r²SCAN", "starting_structure": "a calculated one from the Alexandria database"}, "values": {"mean_charges_e": {"Ti": 1.2, "Ni": -1.38, "Zn": -1.02}, "mean_basin_volumes_Å3": {"Ti": 11.1, "Ni": 17.3, "Zn": 18.2}}, "ground_state": {"method": "r²SCAN", "program": "our DFT code", "energy_above_hull_meV_per_atom": 43, "magnetic_order": "antiferromagnetic"}, "run_times": {"this_property": ["Our DFT code, r²SCAN single point with Bader charges (8 atoms, 1,936 k-points, spin-polarised): 19 s on 16 vCPUs (AMD EPYC)."]}}